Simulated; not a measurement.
{"formula": "Hf3S", "space_group": "Cmcm", "property": "orbital make-up of the electronic states", "method": {"name": "r²SCAN, with Löwdin's projections of the states", "program": "our DFT code", "known_error": "In our tests on 61 crystals, our DFT code and VASP agreed within 0.05 eV on a centre and 1 point on a share nine times in ten, but another choice of orbitals often changes a share by 10 to 60% of itself, and typically moves a centre by 0.1 eV, or by 0.3 for an early metal's d and 0.7 for a metal's p."}, "notes": ["Our DFT code projects the states on free atoms' orbitals, made orthogonal by Löwdin's method, and our own script averages over energy, so counts and shares are approximate.", "A shell's centre is the mean energy of the middle 80% of its filled states, over all its element's atoms, and its marks are the means around their 10% and 90% points. Its count includes its share of the bonds, so a formally empty shell has one too.", "Energies are from the Fermi level, and states are counted down to −17 eV. A shell may have gaps between its marks, so its centre is a mean and needn't be a level. Weight in a distant band can pull a mark far out, and the centre too.", "Densities of states are of both spins, and are converged to about 5%, except beside narrow peaks and in dips. Those at the Fermi level are averaged over about 0.1 eV, so beside a steep edge they take in its tail.", "The rest of the states lies in shells that aren't named, such as most elements' outer s, or in no orbital, as between the atoms. Most metals' empty p shells aren't projected on, so their neighbours' counts and shares take in part of that weight.", "These states are calculated without spin–orbit coupling, which would split Hf 5d."], "values": {"filled_shells": {"Hf 5d": {"electrons_per_atom": 3.1, "centre_eV": -2.24, "lower_mark_eV": -7.0, "upper_mark_eV": -0.5}, "S 3p": {"electrons_per_atom": 4.4, "centre_eV": -6.46, "lower_mark_eV": -7.6, "upper_mark_eV": -3.9}}, "states_at_the_fermi_level_per_eV_per_atom": 0.6, "mean_states_per_eV_per_atom_in_ranges_from_the_fermi_level": {"−1.5 to 0 eV": 0.62, "−0.3 to 0 eV": 0.5, "0 to 0.3 eV": 0.75, "0 to 1.5 eV": 0.67}, "shares_at_the_fermi_level_percent": {"Hf 5d": 90, "S 3p": 2, "the rest": 8}, "states_at_the_fermi_level_per_eV_per_atom_of_its_element": {"Hf 5d": 0.72, "S 3p": 0.043}}, "structure": {"cell": {"a": 3.471, "b": 10.084, "c": 8.604}, "sites": [["Hf", "4c", 0, 0.0666, 0.25], ["Hf", "8f", 0, 0.3647, 0.0448], ["S", "4c", 0, 0.7782, 0.25]], "relaxed_in": "r²SCAN", "starting_structure": "a calculated one from the Alexandria database"}, "ground_state": {"method": "r²SCAN", "program": "our DFT code", "energy_above_hull_meV_per_atom": 95, "magnetic_order": "none"}, "notes_on_the_results": {"notes": ["Within 1.5 eV of the Fermi level the density of states, per eV and atom and averaged over about 0.1 eV, is highest (0.87) at −0.90 eV. Within 1.5 eV of the Fermi level it is lowest (0.46) at −0.40 eV."]}, "run_times": {"this_property": ["Our DFT code, r²SCAN single point with density of states (8 atoms, 484 k-points, 3,200-point k-mesh for the density of states): 40 s on 16 vCPUs (AMD EPYC)."]}}